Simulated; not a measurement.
{"formula": "Y2Si2O7", "space_group": "P2_1/m", "property": "point defect", "of": {"defect": "Al on Si's site", "site": ["Si", "2e", 0.1532, 0.25, 0.5732]}, "method": {"name": "HSE06 supercell at one k-point, with the atoms held where r²SCAN left them after a search in PBEsol, and corrected for its size", "program": "VASP 6.6.1, with our DFT code for the band gap and the permittivities, and pydefect 0.10.1 for the correction", "known_error": "Only two deep acceptors' levels were checked, which were 0.06 and 0.13 eV deeper than measured; it binds localised holes less deeply than our study in r²SCAN, by up to 2 eV in the widest gaps."}, "notes": ["Only the nearest neighbours are listed, so longer bonds may be left out.", "The remaining notes are on the crystal's structure and ground state.", "A real form can lie above another if it is made at high pressure or temperature. DFT can also misrank two forms, as r²SCAN puts rutile above anatase, and hcp Co above bcc.", "The gap in r²SCAN is typically 20 to 30% too narrow, by our tests."], "caution": "Some of these results are doubtful; see the notes after them.", "values": {"host_band_gap_eV": 7.07, "stable_charges": [0, -1], "further_charges_may_be_stable": true, "transition_levels": [{"charges": "0/-1", "above_valence_band_eV": 0.98, "below_conduction_band_eV": 6.09}]}, "structure": {"cell": {"a": 5.039, "b": 8.074, "c": 7.342, "beta": 108.82}, "sites": [["Y", "4f", 0.2296, 0.0079, 0.2521], ["Si", "2e", 0.1532, 0.25, 0.5732], ["Si", "2e", 0.7131, 0.25, 0.1326], ["O", "2e", 0.4279, 0.25, 0.1856], ["O", "2e", 0.9288, 0.25, 0.6872], ["O", "2e", 0.9897, 0.25, 0.3354], ["O", "4f", 0.2173, 0.5847, 0.9663], ["O", "4f", 0.3305, 0.0805, 0.5934]], "relaxed_in": "r²SCAN", "starting_structure": "a calculated one from the Materials Project"}, "ground_state": {"method": "r²SCAN", "program": "our DFT code", "energy_above_hull_meV_per_atom": 6, "magnetic_order": "none"}, "notes_on_the_results": {"notes": ["Charges from +1 to −1 were calculated, in a supercell of 66 atoms whose images lie 9.5 Å apart. There, at one mean-value k-point, away from Γ, VASP relaxed 13 defect structures with PBEsol, and then, with r²SCAN, the best at each charge that the defect held. A relaxation stops, often at its first step in the second functional, once it is predicted to gain under 4 meV more in the first or 8 meV in the second, and that gain is counted. One that runs out of steps may have up to 50 meV left. The size correction (after Kumagai and Oba) uses a static permittivity of 8.8 to 10.1 by axis. Of two sites it is on the one that is lowest at a charge of −1, by 0.09 eV in PBEsol. Its other charges were started only there, and on another site its levels may differ.", "VASP then ran HSE06 on two of the defect's structures and on the perfect cell, with the atoms held. Those are the states that were stable in r²SCAN or might become so, and the hybrid hasn't tested any other charge. The valence-band top is the perfect cell's highest level, moved by r²SCAN's step from its k-point to the true top, and the gap of 7.1 eV is HSE06's by our DFT code.", "As the Fermi level rises through the gap, the defect's charge goes from 0 to −1. (0/−1) lies 0.98 eV above the valence-band top and 6.09 eV below the conduction-band bottom. No positive state was found to be stable in the gap (but no starting structure put a second hole into the first one's distortion).", "Counting from the valence-band top, the study from r²SCAN's energies, in the same gap, has (0/−1) at 1.62 eV. That study's energy at a charge of 0 isn't plain r²SCAN's, whose self-interaction tends to spread a carrier. The trapped hole's energy is taken from its orbital, as calculated in the same structure without that carrier.", "At a charge of −1, it has 4 O at 1.72 to 1.77 Å, where Si had 4 O at 1.61 to 1.67 Å. At a charge of 0, with one unpaired electron and 79% of the atoms' spin on one O, it has 4 O at 1.70 to 1.79 Å, where Si had 4 O at 1.61 to 1.67 Å.", "With self-interaction taken out, the study in r²SCAN traps a hole 1.62 eV from the valence-band top, at a charge of 0. Methods can differ by half an eV or more on such a carrier, even on one structure.", "HSE06 often makes so wide a gap too narrow, by a few tenths of an eV or, in the widest, by over 2 eV, so levels may lie further from one edge or both than is given, and one just inside the true gap may be missed.", "The remaining notes are on the crystal's structure and ground state.", "The crystal lies 6 meV per atom above another structure of this formula, a measured one (COD 2013549) in space group C2/m."]}, "run_times": {"this_property": ["Our DFT code, r²SCAN single point (22 atoms, 36 k-points): 6 s on 4 vCPUs (AMD EPYC 9R45).", "Our DFT code, HSE06 single point with band energies (22 atoms, 24 k-points, bands at 1 k-point): 43 s on 16 vCPUs (AMD EPYC).", "Our DFT code, r²SCAN single point with band energies (22 atoms, 72 k-points, bands at 4 k-points): 31 s on 4 vCPUs (Intel Xeon Platinum 8259CL).", "Our DFT code, r²SCAN DFPT Γ-point phonons, permittivity and Born charges with their ground state (22 atoms, 36 k-points, further k-points of its own for the field's response): 3.3 min on 4 vCPUs (Intel Xeon Platinum 8259CL).", "pydefect, finite-size charge corrections, 18 runs: 2 to 4 s each on 4 vCPUs (AMD EPYC), summing to 52 s.", "Its runs, timed or not, include those on the perfect crystal, and the semilocal search for the defect's structures."]}}